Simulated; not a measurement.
{"formula": "Lu3Al2", "space_group": "P4_2/mnm", "property": "electron–phonon coupling and superconductivity", "method": {"name": "An attempt at harmonic phonons and their coupling to the electrons by linear response in r²SCAN, without spin–orbit coupling, and then at the isotropic Eliashberg equations, with an assumed μ* of 0.13, the conventional value (arXiv:cond-mat/9604124), which we take at the phonons' root mean square energy", "program": "dft", "known_error": "In our tests on 39 superconductors it gave 0.3 to 5.5 times the measured transition temperature, and typically 1.3 times, on 20 its λ was typically 1.5 times the value inferred from experiment, and a few metals that hardly superconduct, or don't, got transitions of up to 12 K."}, "notes": ["The DFT code relaxed the crystal again in r²SCAN, where its volume is the same. Linear response gave its harmonic phonons and their coupling to the electrons, on a mesh that stands for a supercell 14 Å wide. The electrons' smearing of 0.4 eV, with which the phonons were calculated, can hide a weak charge-density wave. For the sums over the Fermi surface, the phonons and their coupling were interpolated onto a much denser mesh.", "With an eighth of the points on the mesh for the Fermi surface, λ comes out within 1%. The full mesh's density of states is within 3% of the converged one. The phonons' own mesh wasn't refined. At q = (0, 0, 0.5), q = (0.5, 0, 0) and q = (0.5, 0.5, 0.5) in the reciprocal axes of the cell that is given, where a distortion would double the primitive cell, the phonons are merely interpolated, so an instability there could be missed."], "caution": "Some of these results are doubtful; see the notes after them.", "values": {"electron_phonon_coupling_lambda": null, "superconducting_temperature_K": null}, "structure": {"cell": {"a": 7.994, "c": 7.406}, "sites": [["Lu", "4d", 0, 0.5, 0.25], ["Lu", "4f", 0.1517, 0.1517, 0], ["Lu", "4g", 0.2984, 0.7016, 0], ["Al", "8j", 0.3804, 0.3804, 0.1998]], "relaxed_in": "r²SCAN", "starting_structure": "a calculated one from the Materials Project"}, "ground_state": {"method": "r²SCAN", "program": "dft", "energy_above_hull_meV_per_atom": 8, "magnetic_order": "antiferromagnetic"}, "notes_on_the_results": {"notes": ["No value is given. The ground state has moments, which a run in PBEsol didn't keep, and this calculation is of the crystal without them.", "The run's numbers follow all the same. They may be far off.", "Coupling: λ = 0.31, with 0.54 states per eV per atom at r²SCAN's Fermi level. The density of states is averaged over much less than 0.1 eV, and a mean over that range differs from it. The phonons that couple have a logarithmic mean of 11.5 meV and a root mean square of 16.4 meV, so λ⟨ω²⟩ = 83 meV². That product goes inversely as the mass of the atoms that move, so it weighs light atoms most, and compares the strength of scattering only between crystals of like masses. The highest phonon is 40.1 meV.", "Phonons under 9.8 meV give half of λ. By wavevector, the 42% of the zone that couples most strongly gives half. The three lowest of the 60 branches give 9%. By the atoms that move, Lu gives 0.23 and Al gives 0.07.", "Transition: the isotropic Eliashberg equations give none down to 0.1 K with an assumed repulsion of μ* = 0.13, or even 0.10.", "The coupling makes the electrons 1 + λ = 1.31 times as heavy, and with that their heat capacity over the temperature is γ = 8.28 mJ/(mol K²) per formula unit. The bands alone give a plasma energy of E = 1.6 eV and a Fermi speed of v = 0.21 × 10⁶ m/s, in the mean over directions. With no isotropic transition, no gap, penetration depth or coherence length is given.", "The remaining notes are on the crystal's structure and ground state.", "Learned potentials relaxed some other structures of this formula and put them higher, and DFT didn't calculate them, so one may still be lower.", "Only some starts reach its moments, and DFT often gives such a metal moments that the real one lacks, so this one's may not be real."]}, "run_times": {"this_property": ["r²SCAN single point (20 atoms, 3×3×3 k-mesh): 21 s on 4 vCPUs (Intel Xeon).", "r²SCAN single point (20 atoms, 200 k-points): 23 s on 16 vCPUs (Intel Xeon).", "r²SCAN relaxation (20 atoms, 5×5×5 k-mesh, 2 steps): 21 s on 16 vCPUs (Intel Xeon).", "r²SCAN DFPT electron–phonon coupling with its ground state, Boltzmann resistivity and Eliashberg equations (20 atoms, 32 k-points, 4-point q-mesh, 864-point fine k- and q-mesh): 4.2 h on 60 vCPUs (Intel Xeon).", "Together these used 251 vCPU-hours."]}}